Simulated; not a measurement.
{"formula": "Na3SbS4", "space_group": "P-42_1c", "property": "the optical frequencies, with the atoms that move in each", "method": {"name": "lattice dynamics at Γ, starting from the crystal as relaxed in r²SCAN+rVV10", "program": "our DFT code", "run_in": "r²SCAN+rVV10", "as_run": ["Our DFT code calculated the vibrations at Γ from displacements in r²SCAN+rVV10, for the relaxed crystal."], "in_general": "The harmonic frequencies at the zone centre of the primitive cell are calculated in the ground state's own method and magnetic order, for a metal or an insulator. They leave out the longitudinal shift, anharmonicity and the rest of the zone, so they can't show that a crystal is stable. Against 15 or more crystals' measurements, r²SCAN's and HSE06's highest frequency was typically 2 or 3% off, more if soft. Our DFT code gives the force constants, or VASP the forces on displaced atoms, from which our own scripts take them. The scripts impose the crystal's symmetry and the acoustic sum rule, and find the modes."}, "notes": ["Our DFT code calculated the vibrations at Γ from displacements in r²SCAN+rVV10, for the relaxed crystal."], "structure": {"cell": {"a": 7.068, "c": 7.271}, "sites": [["Na", "2a", 0, 0, 0], ["Na", "4d", 0, 0.5, 0.0714], ["Sb", "2b", 0, 0, 0.5], ["S", "8e", 0.1725, 0.2117, 0.3175]], "relaxed_in": "r²SCAN+rVV10", "starting_structure": "a measured one from the Crystallography Open Database"}, "values": {"lowest_optical_vibration_at_Γ_in_cm⁻¹": 33, "highest_vibration_at_Γ_without_the_longitudinal_shift_in_cm⁻¹": 393}, "notes_on_the_results": {"notes": ["Optical vibrations at Γ in cm⁻¹, each with the element that has the largest share of its kinetic energy: 33 (×2, 59% Na), 66 (×2, 82% Na), 73 (82% Na), 81 (×2, 50% Sb), 81 (58% Sb), 83 (84% Na), 105 (×2, 60% S), 118 (×2, 76% S), 122 (53% S), 125 (84% S), 135 (×2, 77% Na), 138 (81% Na), 146 (83% Na), 149 (×2, 85% Na), 152 (70% Na), 153 (61% S), 158 (98% S), 162 (×2, 43% Na), 165 (77% S), 180 (90% S), 184 (86% S), 186 (×2, 87% Na), 194 (71% S), 199 (94% S), 203 (×2, 53% S), 215 (×2, 70% S), 363 (100% S), 367 (100% S), 380 (79% S), 382 (×2, 78% S), 392 (73% S), 393 (×2, 72% S). In a polar crystal these are the transverse frequencies.", "Each element's frequency in cm⁻¹, if one of its atoms moved in every primitive cell, all in step, with the other atoms held, as a root mean square over sites and directions: Na 138, Sb 210 and S 237. The root mean square of all the frequencies at Γ, with the three acoustic ones as zero, is 202 cm⁻¹."]}, "run_times": {"this_calculation": ["Our DFT code, r²SCAN+rVV10 finite-difference Γ-point phonons with their ground state (16 atoms, 48 k-points): 72 s on 16 vCPUs (AMD EPYC)."]}}